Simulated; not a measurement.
{"property": "formation energy and charge levels of a defect in a 2D semiconductor or insulator", "host": "monolayer WS₂ (2H) under 2% biaxial tension", "formula": "WS2", "defect": "Cl on a site of S", "symbol": "Cl_S", "series": ["Atoms on a site of S, in monolayer WS₂ under 2% biaxial tension, with what is put in changing", "Cl_S in monolayer WS₂, with the biaxial strain changing"], "method": "Plane-wave PAW DFT in our DFT code, on a free-standing monolayer that repeats only in its plane, with no symmetry and no vibrations. r²SCAN+rVV10 made 56 rough relaxations in a cell of 48 sites at one k-point, from different sites, remade bonds, random moves and net spins, and from the lowest neutral shapes among 120 relaxations in the learned potential PET-MAD and in another. r²SCAN+rVV10 relaxed the lowest few at each charge in the main cell of 108 sites at Γ, and HSE06, which has no dispersion here, relaxed the lowest few of those, and each charge's shape at the next. r²SCAN+rVV10 also tried HSE06's lowest. rev-vdW-DF2 relaxed only r²SCAN+rVV10's lowest, or failing that HSE06's. Each of these three functionals has its own lattice, which is strained and held. Forces were brought under 0.025 eV/Å. The charges from −2 to +2 were tried. The screened hybrid is a single point on HSE06's structure. It is r²SCAN with a share of exact exchange that follows the sheet's calculated screening, from 6% at short range to 100% at long range. Spin–orbit coupling is only in the values that name it, which are single points with any moment along the normal. Each listed charge's lowest state in the main cell was tested by our DFT code's search for lower electronic states. A charged cell is corrected to a lone defect by our own form of the dielectric-slab correction (after Komsa and others, Phys. Rev. X 4, 031044), with r²SCAN+rVV10's static polarisabilities and the far atoms' potentials.", "lab_check_and_known_error": "This kind missed its lab check for levels, sites and ionisation energies, and passed it for the type of doping. The levels were measured by tunnelling in Mo and W dichalcogenides on substrates, while these sheets are free, and are themselves uncertain by 0.1 to 0.35 eV. With spin–orbit shifts added, HSE06's one-electron levels missed 21 measured depths by 0.30 eV on average (14% of the gap, against a mark of 10%), mostly by being shallower, and ordered 87% of clearly different pairs rightly. Its charge transition levels missed 12 by 0.29 eV (15%), the screened hybrid's by 0.27 (14%), and both ordered only 55% rightly. HSE06 had the measured type of doping in 24 of 26 cases, and the site, shape or spin in 10 of 14, some of them measured on thicker crystals, and two hosts' ionisation energies missed by 3% on average. Before doubtful measurements were set aside those were 25 of 29, 10 of 15 and, for three hosts, 6%. No formation energy was checked against a measurement. In r²SCAN+rVV10, and mostly in Mo and W dichalcogenides, a cell about twice as large moved formation energies and levels by 0.02 eV on average (under 1% of the mean energy or gap), though a shallow carrier's can move by 0.2. In that functional VASP repeated 49 formation energies to 0.02 eV on average (0.7% of their mean size), and 99 levels to under 0.01 eV (0.3% of the gap). In 59 cases from across this kind, a search with three times the starts found an HSE06 state that was over 0.1 eV lower (4% of a typical gap) at 10 of 195 charges, by up to 0.85 eV, though at none in a Mo or W dichalcogenide.", "definitions": "A defect counts as named while its guests stay near their sites and no other atom leaves its own by most of a bond. Other defects of the same atoms, such as swaps, weren't searched in full. Charge transition levels are thermodynamic, between the lowest shapes and spins found at each charge, and include the weakly screened energy of charging a sheet in vacuum. Of the band gaps, only the screened hybrid's and G₀W₀'s have that energy too, so a level just beyond another method's edge (a negative depth) can be inside a free sheet's gap. The screened hybrid's depths can be a few tenths of an eV too large, as its gap is mostly wider than G₀W₀'s and lacks spin–orbit coupling. A substrate or a dielectric would narrow the gap, and make donors and acceptors shallower. A carrier spreads over the cell if its mean weight on the outer half of the atoms is over 60% of that on all. A charge that is only such a carrier isn't counted, and a method that doesn't hold a charge has no value for its levels. A defect that is positive at mid-gap acts as a donor, and one that is negative as an acceptor, while a neutral one may still be a deep trap. There two charges are given where a level lies within 0.1 eV, and a neutral defect's spread carrier counts as given up. The screening length is 2π times the in-plane polarisability. One-electron levels are Kohn–Sham eigenvalues above that method's valence band, aligned by the far atoms with no charge correction. They're among the ten bands on either side of the last filled one, less those that spread over the cell. Without spin or spin–orbit coupling each holds two electrons. HSE06's solid reservoirs have r²SCAN+rVV10's cells, which are scaled to its own minimum unless they hold layers, chains or molecules. In a limit that is rich in one of the host's elements, the monolayer sets the other's, and no further compound is considered. A method in which the monolayer is unstable against its elements has no such limits. Heights count from the bent sheet, and nearest atoms are in Å from the defect's middle, with z along the normal. Moments are Hirshfeld's. A small v is a vacancy.", "notes": ["Cl_S(0) is counted, in r²SCAN+rVV10 and the runs that start from it, with another shape. There: One Cl lies 0.08 Å outwards from a site of S, with 3 W at 2.51 Å.", "At the charge +2, r²SCAN+rVV10 didn't hold a further hole at the defect.", "At the charge -1, r²SCAN+rVV10 didn't hold a further electron at the defect.", "In r²SCAN+rVV10 the level to the charge -2 lies well inside the conduction band, and isn't listed."], "host_values": {"lattice_constants_Å": {"HSE06": [3.222], "r²SCAN+rVV10": [3.233], "rev-vdW-DF2": [3.237]}, "bonds_in_HSE06_Å": {"W–S": [2.41]}, "band_gap_eV": {"HSE06": 1.87, "screened hybrid": 2.42, "r²SCAN+rVV10": 1.47, "rev-vdW-DF2": 1.45, "r²SCAN+rVV10 with spin–orbit coupling": 1.43}, "valence_band_from_the_vacuum_eV": {"HSE06": -6.02, "screened hybrid": -6.32, "r²SCAN+rVV10": -5.82, "rev-vdW-DF2": -5.87, "r²SCAN+rVV10 with spin–orbit coupling": -5.79}, "static_screening_length_in_r²SCAN+rVV10_Å": 39.2, "formation_energy_eV_per_formula_unit": {"HSE06": -2.7, "r²SCAN+rVV10": -2.51, "rev-vdW-DF2": -2.45}}, "formation_energy_when_neutral_eV": {"caution": "Some of these results are doubtful; see the notes after them.", "from Cl₂ gas and α-S": {"HSE06": 1.74, "r²SCAN+rVV10": 1.39, "rev-vdW-DF2": 1.45}, "on the two limits": "They are lower bounds, since a guest's own compounds with the host's elements may form first, which can raise them by several eV.", "W-rich, with Cl from Cl₂ gas": {"HSE06": 0.38, "r²SCAN+rVV10": 0.13, "rev-vdW-DF2": 0.22}, "S-rich, with Cl from Cl₂ gas": {"HSE06": 1.74, "r²SCAN+rVV10": 1.39, "rev-vdW-DF2": 1.45}, "notes_on_the_results": {"caution": ["The defect overlaps its images, so this value depends on the cell's size. In r²SCAN+rVV10 it moves by +0.19 eV from Γ to the zone's boundary. In r²SCAN+rVV10 and rev-vdW-DF2 a carrier spreads over the cell, unlike in HSE06. At the charge 0, r²SCAN+rVV10 has another shape or spin than HSE06, and rev-vdW-DF2 starts from that."]}}, "charge_with_the_Fermi_level_at_mid_gap": {"HSE06": "+1", "screened hybrid": "+1", "r²SCAN+rVV10": "+1", "rev-vdW-DF2": "+1"}, "charges_stable_within_the_gap": {"HSE06": [1, 0], "screened hybrid": [1, 0]}, "charge_transition_levels": [{"transition": "(+1/0)", "caution": "Some of these results are doubtful; see the notes after them.", "from_the_vacuum_eV": {"HSE06": -4.75, "screened hybrid": -4.78, "r²SCAN+rVV10": -4.81, "rev-vdW-DF2": -4.86, "r²SCAN+rVV10 with spin–orbit coupling": -4.83}, "above_the_valence_band_eV": {"HSE06": 1.27, "screened hybrid": 1.54, "r²SCAN+rVV10": 1.01, "rev-vdW-DF2": 1.01, "r²SCAN+rVV10 with spin–orbit coupling": 0.96}, "below_the_conduction_band_eV": {"HSE06": 0.6, "screened hybrid": 0.88, "r²SCAN+rVV10": 0.46, "rev-vdW-DF2": 0.44, "r²SCAN+rVV10 with spin–orbit coupling": 0.47}, "notes_on_the_results": {"caution": ["The defect overlaps its images, so this value depends on the cell's size. In r²SCAN+rVV10 it moves by +0.18 eV from Γ to the zone's boundary. In r²SCAN+rVV10, rev-vdW-DF2 and r²SCAN+rVV10 with spin–orbit coupling a carrier spreads over the cell, unlike in HSE06. At the charge 0, r²SCAN+rVV10 has another shape or spin than HSE06, and rev-vdW-DF2 starts from that."]}}], "agreement_of_the_methods": "HSE06, r²SCAN+rVV10 and rev-vdW-DF2 agree on the sign of the formation energy from the elements, and span 0.35 eV, or 20% of the largest. HSE06, screened hybrid, r²SCAN+rVV10 and rev-vdW-DF2 agree on its charge at mid-gap. From the vacuum, the 4 functionals' (+1/0) levels span 0.11 eV, or 6% of HSE06's gap.", "states": [{"charge": 1, "method": "HSE06", "net_spin_μB": 0, "structure": "One Cl lies 0.07 Å outwards from a site of S, with 3 W at 2.48 Å.", "Bader_charges_e": ["Cl -0.54"], "one_electron_levels_in_the_gap_eV": {"HSE06": [], "r²SCAN+rVV10 with spin–orbit coupling": []}, "charge_correction_eV": 0.77, "nearest_atoms": ["Cl 0.00 0.00 1.62", "W 0.00 -1.89 0.02", "W -1.64 0.95 0.02", "W 1.64 0.95 0.02", "S 0.00 0.00 -1.47", "S -1.62 2.80 1.55", "S 1.62 -2.81 1.55", "S 3.24 0.00 1.55", "S 1.62 2.80 1.55", "S -3.24 0.00 1.55", "S -1.62 -2.81 1.55"]}, {"charge": 0, "method": "HSE06", "net_spin_μB": 1, "structure": "One Cl lies 0.24 Å outwards and 0.23 Å sideways from a site of S, with 3 W at 2.49 (×2) and 2.91 Å.", "largest_moments_μB": ["W 0.68", "Cl 0.10", "W 0.06", "W 0.06"], "Bader_charges_e": ["Cl -0.56"], "one_electron_levels_in_the_gap_eV": {"HSE06": ["0.86: up, filled, 63% on W, 25% on S, 12% on Cl"], "r²SCAN+rVV10 with spin–orbit coupling": []}, "nearest_atoms": ["Cl 0.00 0.00 1.80", "W 0.18 -1.77 0.07", "W -1.44 1.05 0.07", "W 1.90 1.10 -0.11", "S 0.19 0.11 -1.44", "S -3.07 0.11 1.57", "S -1.44 -2.72 1.57", "S 3.42 0.14 1.51", "S 1.83 2.89 1.51", "S 1.83 -2.69 1.57", "S -1.41 2.92 1.57"], "next_states_found": [{"higher_by_eV": {"HSE06": 0.08}, "net_spin_μB": 1, "structure": "One Cl lies 0.06 Å outwards from a site of S, with 3 W at 2.49 (×2) and 2.50 Å."}]}], "run_times": ["r²SCAN+rVV10 single point in our DFT code (48 atoms): 14 s on 4 vCPUs (AMD EPYC).", "r²SCAN+rVV10 rough relaxations of the search, up to eight in turn, in our DFT code, 19 runs (48 atoms): 25 to 1,117 s each on 4 vCPUs (AMD EPYC, Intel Xeon).", "relaxations with a learned potential, and not DFT (48 atoms): 9 s on one shared H100.", "relaxations with the learned potential PET-MAD, and not DFT (48 atoms): 210 s on 16 vCPUs (AMD EPYC).", "r²SCAN+rVV10 single point in our DFT code, 4 runs (108 atoms): 24 to 143 s each on 16 vCPUs (AMD EPYC, Intel Xeon, Intel Xeon 6975P-C).", "r²SCAN+rVV10 relaxation in our DFT code, 10 runs (108 atoms): 73 to 488 s each on 16 vCPUs (AMD EPYC, Intel Xeon).", "HSE06 single point in our DFT code (108 atoms): 12 s on one H200.", "HSE06 relaxation in our DFT code, 4 runs (108 atoms): 10 to 20 s each on one H100.", "HSE06 search for a lower electronic state in our DFT code, 3 runs (108 atoms): 37 to 48 s each on one H100.", "r²SCAN+rVV10 search for a lower electronic state in our DFT code, 3 runs (108 atoms): 298 to 389 s each on 16 vCPUs (AMD EPYC, Intel Xeon).", "screened hybrid single point in our DFT code (108 atoms): 218 s on 32 vCPUs (AMD EPYC).", "screened hybrid single point with a search for a lower electronic state in our DFT code, 2 runs (108 atoms): 37 to 79 s each on one H100.", "rev-vdW-DF2 single point in our DFT code (108 atoms): 20 s on 16 vCPUs (AMD EPYC).", "rev-vdW-DF2 relaxation with a search for a lower electronic state in our DFT code, 2 runs (108 atoms): 48 to 996 s each on 16 vCPUs (AMD EPYC, Intel Xeon).", "r²SCAN+rVV10 spin–orbit single point in our DFT code (108 atoms): 127 s on 32 vCPUs (Intel Xeon).", "r²SCAN+rVV10 spin–orbit single point with a search for a lower electronic state in our DFT code, 2 runs (108 atoms): 15 to 40 s each on one H100."]}